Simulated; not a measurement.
{"formula": "Ca2AgSn", "space_group": "Fm-3m", "property": "orbital make-up of the electronic states", "method": {"name": "r²SCAN, with Löwdin's projections of the states", "program": "our DFT code", "known_error": "In our tests on 61 crystals, our DFT code and VASP agreed within 0.05 eV on a centre and 1 point on a share nine times in ten, but another choice of orbitals often changes a share by 10 to 60% of itself, and typically moves a centre by 0.1 eV, or by 0.3 for an early metal's d and 0.7 for a metal's p."}, "notes": ["Our DFT code projects the states on free atoms' orbitals, made orthogonal by Löwdin's method, and our own script averages over energy, so counts and shares are approximate.", "A shell's centre is the mean energy of the middle 80% of its filled states, over all its element's atoms, and its marks are the means around their 10% and 90% points. Its count includes its share of the bonds, so a formally empty shell has one too.", "Energies are from the Fermi level, and states are counted down to −12 eV, or −17 for Sn 5s and Sn 5p. A shell may have gaps between its marks, so its centre is a mean and needn't be a level. Weight in a distant band can pull a mark far out, and the centre too.", "Densities of states are of both spins, and are converged to about 5%, except beside narrow peaks and in dips. Those at the Fermi level are averaged over about 0.1 eV, so beside a steep edge they take in its tail.", "The rest of the states lies in shells that aren't named, such as most elements' outer s, or in no orbital, as between the atoms. Most metals' empty p shells aren't projected on, so their neighbours' counts and shares take in part of that weight.", "The empty d shell of Ca is projected on for the shares, and not for the counts.", "The d shell of Ca is wide enough to take in part of the neighbours' states, so its weight at the Fermi level can be too high.", "These states are calculated without spin–orbit coupling, which would split Sn 5p."], "values": {"filled_shells": {"Ag 4d": {"electrons_per_atom": 9.9, "centre_eV": -4.71, "lower_mark_eV": -4.8, "upper_mark_eV": -4.5}, "Sn 5s": {"electrons_per_atom": 1.7, "centre_eV": -7.09, "lower_mark_eV": -7.6, "upper_mark_eV": -4.5}, "Sn 5p": {"electrons_per_atom": 4.2, "centre_eV": -1.55, "lower_mark_eV": -3.6, "upper_mark_eV": -0.5}}, "states_at_the_fermi_level_per_eV_per_atom": 0.5, "mean_states_per_eV_per_atom_in_ranges_from_the_fermi_level": {"−1.5 to 0 eV": 0.61, "−0.3 to 0 eV": 0.37, "0 to 0.3 eV": 0.35, "0 to 1.5 eV": 0.31}, "shares_at_the_fermi_level_percent": {"Ca 3d": 44, "Sn 5p": 34, "Ag 4d": 2, "Sn 5s": 1, "the rest": 19}, "states_at_the_fermi_level_per_eV_per_atom_of_its_element": {"Ca 3d": 0.43, "Ag 4d": 0.046, "Sn 5s": 0.012, "Sn 5p": 0.68}}, "structure": {"cell": {"a": 7.512}, "sites": [["Ca", "8c", 0.25, 0.25, 0.25], ["Ag", "4a", 0, 0, 0], ["Sn", "4b", 0.5, 0.5, 0.5]], "relaxed_in": "r²SCAN", "starting_structure": "a calculated one from the Materials Project"}, "ground_state": {"method": "r²SCAN", "program": "our DFT code", "energy_above_hull_meV_per_atom": 25, "magnetic_order": "none"}, "notes_on_the_results": {"notes": ["Within 1.5 eV of the Fermi level the density of states, per eV and atom and averaged over about 0.1 eV, is highest (1.07) at −1.30 eV. It stays above half of that from −1.53 to −0.58 eV, which reaches beyond those 1.5 eV. Within 1.5 eV of the Fermi level it is lowest (0.16) at +0.90 eV."]}, "run_times": {"this_property": ["Our DFT code, r²SCAN single point with density of states, 2 runs (4 atoms, 8×8×8 k-mesh, 15×15×15 k-mesh for the density of states): 9 to 12 s each on 4 vCPUs (AMD EPYC).", "Of these, the runs added for the analysis of the shells (methods run: r²SCAN) used 48 vCPU-seconds.", "Of these, the runs added for the analysis of the Fermi level (methods run: r²SCAN) used 36 vCPU-seconds.", "A calculation may also rest on runs that weren't added for it."]}}